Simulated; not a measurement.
{"formula": "K3TcO2(CN)4", "space_group": "P-1", "property": "large polarons", "method": {"name": "r²SCAN, by Fröhlich's model and Feynman's solution of it, from the band masses, the Born charges and the vibrations at Γ", "program": "dft", "known_error": "In our tests on six simple semiconductors and halides, the electrons' coupling lay within 20% of the value that follows from measurements in five (listed by Devreese, arXiv:cond-mat/0004497) and was half of it in CuCl (whose measured phonon we took from memory), and holes, edges of d or f bands and compounds of Pb, Bi or Po weren't tested."}, "notes": ["Masses are in electron masses, at the polar phonons' energy from each band edge, and α is the Fröhlich coupling. The model leaves out short-range forces, which can trap a carrier whatever its α.", "Here k is in the reciprocal vectors of the cell that is given.", "The remaining notes are on the crystal's structure and ground state.", "The gap in r²SCAN is typically 20 to 30% too narrow, by our tests."], "caution": "Some of these results are doubtful; see the notes after them.", "structure": {"cell": {"a": 6.285, "b": 6.979, "c": 7.447, "alpha": 108.07, "beta": 109.95, "gamma": 104.39}, "sites": [["K", "1a", 0, 0, 0], ["K", "2i", 0.457, 0.6652, 0.3016], ["Tc", "1g", 0, 0.5, 0.5], ["C", "2i", 0.1003, 0.4012, 0.7493], ["C", "2i", 0.3267, 0.7939, 0.672], ["O", "2i", 0.1612, 0.366, 0.391], ["N", "2i", 0.1537, 0.3405, 0.8808], ["N", "2i", 0.4912, 0.0527, 0.2542]], "relaxed_in": "r²SCAN", "starting_structure": "a measured one from the Crystallography Open Database"}, "values": {"electron_frohlich_coupling": null, "electron_polaron_binding_meV": null, "electron_polaron_mass_m_e": null, "hole_frohlich_coupling": 20.3, "hole_polaron_binding_meV": null, "hole_polaron_mass_m_e": null, "mean_longitudinal_polar_phonon_meV": 28}, "ground_state": {"method": "r²SCAN", "program": "dft", "energy_above_hull_meV_per_atom": 194, "magnetic_order": "none"}, "notes_on_the_results": {"notes": ["ε∞ is 2.48 and ε₀ is 5.18, and 1/ε∞ − 1/ε₀, as a mean over directions, is 0.208. The longitudinal polar modes that screen most lie between 16 and 43 meV.", "Electrons, at the zone-boundary point k = (0.5, 0, 0): the conductivity mass is 8.3, and α uses ⟨√m⟩² = 9.1. Summed over the polar modes, α is 14.43, and with a mean phonon of 28 meV the length √(ħ/2mω) is 3.9 Å. The polaron is bound by 691 meV, and its mass is 8800. With the band's anisotropy, the coupling is taken to add to the polaron's mass as α = 15.99 would in a round band. By direction and band, the masses run from about 4.9 to 18 or more, so one mass stands for them only roughly. The polaron's binding and mass are unsure, since so strongly coupled a carrier may well trap itself and hop, which a large polaron's model doesn't describe. None of these numbers for the electrons counts as a value, since in r²SCAN another valley at the zone-boundary point k = (0, 0.5, −0.5), or a flat stretch of the band, lies within 0.05 eV of their edge, and the model leaves that out.", "Holes, at the zone-boundary point k = (0.5, 0, 0): the conductivity mass is 13, and α uses ⟨√m⟩² = 17. Summed over the polar modes, α is 20.28, and with a mean phonon of 28 meV the length √(ħ/2mω) is 2.8 Å. The polaron is bound by 1290 meV, and its mass is 74000. With the band's anisotropy, the coupling is taken to add to the polaron's mass as α = 23.55 would in a round band. By direction and band, the masses run from about 8.1 to 64 or more, so one mass stands for them only roughly. The polaron's binding and mass count as no value, since so strongly coupled a carrier may well trap itself and hop, which a large polaron's model doesn't describe."]}, "run_times": {"this_property": ["r²SCAN DFPT Γ-point phonons, permittivity and Born charges with their ground state (14 atoms, 72 k-points, further k-points of its own for the field's response): 66 s on 16 vCPUs (Intel Xeon).", "r²SCAN single point with band energies (14 atoms, 36 k-points, bands at 189 k-points): 9 s on 16 vCPUs (Intel Xeon).", "r²SCAN single point with band energies, 2 runs (14 atoms, 36 k-points, bands at 22 k-points): 20 s each on 4 vCPUs (Intel Xeon).", "Together these used 23 vCPU-minutes."]}}